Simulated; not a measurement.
{"property": "hyperfine couplings of a paramagnetic defect, as ESR and ENDOR would see them", "host": "wurtzite ZnO", "formula": "ZnO", "defect": "an interstitial O", "symbol": "O_i", "charge": 1, "spin_S": "1/2", "method": "Every coupling is calculated by DFT, and not measured, in the plane-wave PAW program VASP 6.6.1 (a patched build), with the tensors as in Szász, Hornos, Marsman and Gali (Phys. Rev. B 88, 075202). Each is under its method's name: the screened hybrid HSE06; DD-PBE0, an unscreened hybrid with a share of 1/ε∞ = 0.229 of exact exchange (with ε∞ from r²SCAN in our DFT code); the meta-GGA r²SCAN; or the GGA PBEsol. With less exact exchange a trapped carrier tends to spread further. The cell has 140 sites, on r²SCAN's lattice from our DFT code, with the Γ point alone, a cutoff of 400 eV and the PAW files O and Zn_GW. The starting structure and the spin came from an earlier search over sites, shapes and spins, in r²SCAN and HSE06 in our DFT code. HSE06 relaxed it at that spin, aiming at forces under 0.05 eV/Å. Each method was then made self-consistent at that one structure and spin, from HSE06's orbitals. To show the one k-point's error, which is probably smaller in the hybrids, PBEsol was also run on a 2×2×2 Monkhorst–Pack mesh. The contact term includes VASP's perturbative term for the core's polarisation at O, which VASP finds with a GGA's potential in every method. It leaves out the frozen core's polarisation at Zn. The calculation is scalar-relativistic, with no spin–orbit coupling, and so has no g shift and no orbital term. It has no vibrations either. Nuclear spins, moments and abundances are from EasySpin's table, after Stone (IAEA INDC(NDS)-0658 and 0650). For Zn the quadrupole moment is from Stone's later table (INDC(NDS)-0833).", "lab_check": "For nuclei other than transition-metal guests' own, the method passed its check against 73 measured couplings of 45 centres: HSE06's median error in a coupling's size was 7%, with 65 within 30%. DD-PBE0's was 7%, r²SCAN's 10% and PBEsol's 19%. HSE06's median error in 16 measured quadrupole couplings' sizes was 8%, and 58 of 71 centres had the point group of their source's model. Signs weren't checked, and many of the measured values were read from abstracts or from others' tables. Another 8 measured centres have no finished calculation.", "known_error": "In tests in HSE06 on a few centres, the largest coupling of the atom with the most spin changed by up to 7% in a cell twice as large (5 centres, in SiC, AlN, Si₃N₄ and HfO₂), by up to 3% with a higher cutoff and finer grids (9 centres), and by under 1% when relaxed further (10). In the first two of those tests, weaker couplings changed by up to 11% and 6%. All of those were at the Γ point. For five more centres in smaller cells of InGaZnO₄, In₂O₃ and ZnO, three of them at a mean-value point, the higher cutoff and finer grids changed none by over 4%. In narrower gaps the spin reaches further, and the errors are larger: for Se⁺ in Si, in PBEsol, 512 sites on a mesh changed the nearest Si's coupling by about 20%, and a weaker one by over a factor of two. Each PAW file was tested on a few small radicals or free ions, against all-electron X2C in PySCF in the same functional, with the coupling's operator by our own code. Each isotope below has VASP's error in a for the worst test with s-like spin, and for the worst with pure p or d spin, whose a comes from polarisation alone, where there was such a test. Those errors are percentages of the all-electron HSE06 value, and a positive one lies on the side away from zero. With p or d spin, much of r²SCAN's and PBEsol's difference from HSE06 in a is this error in the core's treatment, so b and the atoms' spins compare the functionals more fairly. The field gradients weren't tested in that way. Quadrupole couplings of B, Zn, Ga, Ge and In may be somewhat off. Searching 47 defects again, with three times the random moves, found a state that was over 0.1 eV lower at 5 of their 154 stable charges (3%), all in oxides.", "definitions": "Couplings are for H = S·A·I, with the state's whole spin S, and include the sign of the isotope's magnetic moment. The isotropic part a is the contact term. The axial part b is half of the dipolar principal value of largest size, so an axial tensor has a + 2b along its axis and a − b across it. At g = 2, 28.0 MHz splits a line by 1 mT. Vzz is the electric field gradient's principal value of largest size, and η is |Vxx − Vyy|/|Vzz|. In the methods other than HSE06, b and Vzz are from the principal values whose axes lie nearest to HSE06's. An atom's spin is the net spin, in electrons, of all the space that is nearer to it than to any other atom, so a vacancy's is shared among its neighbours. The parts by angular momentum are those within its PAW sphere, which misses much of a diffuse orbital and can take in some of a neighbour's. Places are in Å from the defect's middle. They and the axes are in the Cartesian frame of the primitive cell below. A small v is a vacancy.", "structure_in_HSE06": {"in_words": "One O lies 0.68 Å from a 4-fold site of O, with 1 O at 1.32 Å and 2 Zn at 2.07 to 2.10 Å. Of the host's other atoms, these have drawn apart: Zn–O from 1.97 to 2.83 Å and O–Zn from 1.98 to 2.85 Å.", "atoms_as_element_x_y_z_spin": ["O 0.04 -0.54 -0.38 0.43", "O -0.04 0.54 0.38 0.44", "Zn -0.09 -2.27 0.75 0.01", "Zn -0.01 -0.05 -2.42 0.01", "O -0.06 -1.96 -2.67 0.01"]}, "spin_on_all_atoms_by_element": {"HSE06": {"O": 0.96, "Zn": 0.04}, "DD-PBE0": {"O": 0.96, "Zn": 0.04}, "r²SCAN": {"O": 0.93, "Zn": 0.07}, "PBEsol": {"O": 0.9, "Zn": 0.1}, "PBEsol on the mesh": {"O": 0.91, "Zn": 0.09}}, "isotopes": {"¹⁷O": {"I": "5/2", "γ/2π_MHz/T": -5.774, "Q_barn": -0.0256, "natural_abundance_percent": 0.038, "tests_on_radicals": {"with s-like spin": {"all_electron_a_in_HSE06_MHz": -275, "VASP's_error_percent": {"HSE06": 3, "r²SCAN": 15, "PBEsol": 6}}, "with pure p spin": {"all_electron_a_in_HSE06_MHz": -58.8, "VASP's_error_percent": {"HSE06": 5, "r²SCAN": 69, "PBEsol": 19}}, "VASP's_error_in_b_in_HSE06_percent": 2}}, "⁶⁷Zn": {"I": "5/2", "γ/2π_MHz/T": 2.669, "Q_barn": 0.122, "natural_abundance_percent": 4.1, "tests_on_radicals": {"with s-like spin": {"all_electron_a_in_HSE06_MHz": 577, "VASP's_error_percent": {"HSE06": -2, "r²SCAN": -1, "PBEsol": 0}}, "VASP's_error_in_b_in_HSE06_percent": 3}}}, "about_the_shells": "No symmetry was imposed on the runs. The approximate point group has those of the crystal's operations that keep the nearby atoms within 0.07 Å (0.2 Å in a flexible network, if its bonds match), and the main spins and their couplings within 15%, in HSE06 or on a mesh if one was run. Spins and tensors are averaged over it, since the supercell and its k-point often have less symmetry than the defect. Where they split like nuclei by more than that, the group found is too low. A shell is the nuclei of one element that lie about as far from the defect's middle and whose principal values match within about 5% of the largest, by symmetry or by chance. Its values are their mean, and its place, neighbours and axis are those of one of them. Only the defect's own atoms, those with the most spin and the most strongly coupled are given, and none that lies nearly as close to the defect's image in the next cell. The values are for one frozen structure, whose spin can be gathered on fewer atoms than ESR finds. A real centre that hops or tunnels between like distortions shows their average, and one on another of the host's sites may differ.", "approximate_point_group": "C1", "shells": [{"nucleus": "¹⁷O", "count": 2, "role": "the defect's own and the one with the most spin in HSE06", "place_Å": "-0.04 0.54 0.38", "neighbours": "1 O at 1.32 Å and 2 Zn at 2.07 Å", "spin_on_each_atom": {"HSE06": 0.436, "DD-PBE0": 0.433, "r²SCAN": 0.392, "PBEsol": 0.355, "PBEsol on the mesh": 0.362}, "spin_in_its_sphere_in_HSE06": {"s": 0.007, "p": 0.37}, "isotropic_a_MHz": {"HSE06": -39.7, "DD-PBE0": -37.3, "r²SCAN": -57.8, "PBEsol": -18.2, "PBEsol on the mesh": -18.3}, "core's_part_of_a_in_HSE06_MHz": 64.7, "axial_b_MHz": {"HSE06": -79.0, "DD-PBE0": -78.4, "r²SCAN": -71.2, "PBEsol": -61.9, "PBEsol on the mesh": -63.2}, "principal_values_in_HSE06_MHz": [-198, 40.5, 38.0], "axis_of_b_in_HSE06": "0.57 -0.44 0.69", "quadrupole_coupling_eQVzz/h_MHz": {"HSE06": 15.2, "DD-PBE0": 15.1, "r²SCAN": 14.5, "PBEsol": 13.5, "PBEsol on the mesh": 13.6}, "η_in_HSE06": 0.84}, {"nucleus": "¹⁷O", "count": 2, "place_Å": "1.59 -2.87 0.02", "from_the_nearest_atom_with_the_most_spin_Å": 2.82, "neighbours": "4 Zn at 1.92 to 1.99 Å", "spin_on_each_atom": {"HSE06": 0.023, "DD-PBE0": 0.024, "r²SCAN": 0.033, "PBEsol": 0.036, "PBEsol on the mesh": 0.037}, "spin_in_its_sphere_in_HSE06": {"s": 0.001, "p": 0.021}, "isotropic_a_MHz": {"HSE06": -6.34, "DD-PBE0": -6.26, "r²SCAN": -8.35, "PBEsol": -5.99, "PBEsol on the mesh": -5.87}, "core's_part_of_a_in_HSE06_MHz": 3.45, "axial_b_MHz": {"HSE06": -4.2, "DD-PBE0": -4.29, "r²SCAN": -5.78, "PBEsol": -5.98, "PBEsol on the mesh": -6.11}, "principal_values_in_HSE06_MHz": [-14.8, -2.16, -2.12], "axis_of_b_in_HSE06": "-0.55 0.83 -0.01", "quadrupole_coupling_eQVzz/h_MHz": {"HSE06": -0.89, "DD-PBE0": -0.88, "r²SCAN": -0.76, "PBEsol": -0.75, "PBEsol on the mesh": -0.76}, "η_in_HSE06": 0.35}, {"nucleus": "⁶⁷Zn", "count": 1, "place_Å": "-0.01 -0.05 -2.42", "from_the_nearest_atom_with_the_most_spin_Å": 2.1, "neighbours": "4 O at 1.92 to 2.10 Å", "spin_on_each_atom": {"HSE06": 0.014, "DD-PBE0": 0.015, "r²SCAN": 0.02, "PBEsol": 0.022, "PBEsol on the mesh": 0.024}, "spin_in_its_sphere_in_HSE06": {"s": -0.002, "p": 0.004, "d": 0.014}, "isotropic_a_MHz": {"HSE06": -10.6, "DD-PBE0": -10.6, "r²SCAN": -12.0, "PBEsol": -7.54, "PBEsol on the mesh": -7.74}, "axial_b_MHz": {"HSE06": 2.69, "DD-PBE0": 2.75, "r²SCAN": 3.27, "PBEsol": 3.29, "PBEsol on the mesh": 3.39}, "principal_values_in_HSE06_MHz": [-14.1, -12.5, -5.24], "axis_of_b_in_HSE06": "-0.13 -0.14 0.98", "quadrupole_coupling_eQVzz/h_MHz": {"HSE06": 34.6, "DD-PBE0": 34.6, "r²SCAN": 34.1, "PBEsol": 32.9, "PBEsol on the mesh": 33.0}, "η_in_HSE06": 0.11}, {"nucleus": "¹⁷O", "count": 1, "place_Å": "-1.69 2.85 0.05", "from_the_nearest_atom_with_the_most_spin_Å": 2.86, "neighbours": "4 Zn at 1.93 to 1.98 Å", "spin_on_each_atom": {"HSE06": 0.019, "DD-PBE0": 0.02, "r²SCAN": 0.028, "PBEsol": 0.03, "PBEsol on the mesh": 0.031}, "spin_in_its_sphere_in_HSE06": {"s": 0.001, "p": 0.017}, "isotropic_a_MHz": {"HSE06": -5.44, "DD-PBE0": -5.38, "r²SCAN": -7.25, "PBEsol": -5.28, "PBEsol on the mesh": -5.12}, "core's_part_of_a_in_HSE06_MHz": 2.88, "axial_b_MHz": {"HSE06": -3.56, "DD-PBE0": -3.63, "r²SCAN": -4.93, "PBEsol": -5.07, "PBEsol on the mesh": -5.18}, "principal_values_in_HSE06_MHz": [-12.6, -1.9, -1.86], "axis_of_b_in_HSE06": "-0.49 0.87 -0.06", "quadrupole_coupling_eQVzz/h_MHz": {"HSE06": -0.95, "DD-PBE0": -0.95, "r²SCAN": -0.83, "PBEsol": -0.82, "PBEsol on the mesh": -0.83}, "η_in_HSE06": 0.3}, {"nucleus": "⁶⁷Zn", "count": 1, "place_Å": "-0.09 -2.27 0.75", "from_the_nearest_atom_with_the_most_spin_Å": 2.07, "neighbours": "4 O at 1.91 to 2.07 Å", "spin_on_each_atom": {"HSE06": 0.011, "DD-PBE0": 0.011, "r²SCAN": 0.015, "PBEsol": 0.017, "PBEsol on the mesh": 0.018}, "spin_in_its_sphere_in_HSE06": {"s": -0.002, "p": 0.003, "d": 0.01}, "isotropic_a_MHz": {"HSE06": -8.83, "DD-PBE0": -8.82, "r²SCAN": -10.2, "PBEsol": -6.49, "PBEsol on the mesh": -7.0}, "axial_b_MHz": {"HSE06": 2.25, "DD-PBE0": 2.3, "r²SCAN": 2.66, "PBEsol": 2.66, "PBEsol on the mesh": 2.79}, "principal_values_in_HSE06_MHz": [-11.7, -10.5, -4.33], "axis_of_b_in_HSE06": "0.12 0.90 -0.43", "quadrupole_coupling_eQVzz/h_MHz": {"HSE06": 33.4, "DD-PBE0": 33.4, "r²SCAN": 32.5, "PBEsol": 31.2, "PBEsol on the mesh": 31.4}, "η_in_HSE06": 0.15}, {"nucleus": "⁶⁷Zn", "count": 2, "place_Å": "-1.97 1.12 0.84", "from_the_nearest_atom_with_the_most_spin_Å": 2.07, "neighbours": "4 O at 1.91 to 2.07 Å", "spin_on_each_atom": {"HSE06": 0.006, "DD-PBE0": 0.007, "r²SCAN": 0.009, "PBEsol": 0.011, "PBEsol on the mesh": 0.011}, "spin_in_its_sphere_in_HSE06": {"s": -0.002, "p": 0.001, "d": 0.007}, "isotropic_a_MHz": {"HSE06": -7.11, "DD-PBE0": -7.08, "r²SCAN": -8.35, "PBEsol": -5.98, "PBEsol on the mesh": -5.71}, "axial_b_MHz": {"HSE06": 1.48, "DD-PBE0": 1.51, "r²SCAN": 1.7, "PBEsol": 1.83, "PBEsol on the mesh": 1.78}, "principal_values_in_HSE06_MHz": [-9.1, -8.07, -4.15], "axis_of_b_in_HSE06": "0.85 -0.32 -0.41", "quadrupole_coupling_eQVzz/h_MHz": {"HSE06": 32.2, "DD-PBE0": 32.2, "r²SCAN": 31.1, "PBEsol": 30.1, "PBEsol on the mesh": 29.9}, "η_in_HSE06": 0.1}, {"nucleus": "¹⁷O", "count": 1, "place_Å": "-0.06 -1.96 -2.67", "from_the_nearest_atom_with_the_most_spin_Å": 2.7, "neighbours": "4 Zn at 1.93 to 1.99 Å", "spin_on_each_atom": {"HSE06": 0.014, "DD-PBE0": 0.015, "r²SCAN": 0.021, "PBEsol": 0.023, "PBEsol on the mesh": 0.024}, "spin_in_its_sphere_in_HSE06": {"s": 0.001, "p": 0.013}, "isotropic_a_MHz": {"HSE06": -3.43, "DD-PBE0": -3.39, "r²SCAN": -4.69, "PBEsol": -3.26, "PBEsol on the mesh": -3.44}, "core's_part_of_a_in_HSE06_MHz": 2.12, "axial_b_MHz": {"HSE06": -2.78, "DD-PBE0": -2.84, "r²SCAN": -3.89, "PBEsol": -4.02, "PBEsol on the mesh": -4.1}, "principal_values_in_HSE06_MHz": [-8.99, -0.71, -0.58], "axis_of_b_in_HSE06": "-0.18 0.77 0.61", "quadrupole_coupling_eQVzz/h_MHz": {"HSE06": -1.22, "DD-PBE0": -1.22, "r²SCAN": -1.13, "PBEsol": -1.11, "PBEsol on the mesh": -1.13}, "η_in_HSE06": 0.76}, {"nucleus": "⁶⁷Zn", "count": 1, "place_Å": "-0.05 0.01 3.24", "from_the_nearest_atom_with_the_most_spin_Å": 2.92, "neighbours": "4 O at 1.97 to 1.98 Å", "spin_on_each_atom": {"HSE06": 0.0, "DD-PBE0": 0.0, "r²SCAN": 0.001, "PBEsol": 0.002, "PBEsol on the mesh": 0.002}, "spin_in_its_sphere_in_HSE06": {"d": 0.001}, "isotropic_a_MHz": {"HSE06": -1.23, "DD-PBE0": -1.22, "r²SCAN": -1.49, "PBEsol": -1.22, "PBEsol on the mesh": -1.26}, "axial_b_MHz": {"HSE06": 0.22, "DD-PBE0": 0.23, "r²SCAN": 0.29, "PBEsol": 0.3, "PBEsol on the mesh": 0.3}, "principal_values_in_HSE06_MHz": [-1.48, -1.42, -0.79], "axis_of_b_in_HSE06": "0.18 0.09 0.98", "quadrupole_coupling_eQVzz/h_MHz": {"HSE06": -1.7, "DD-PBE0": -1.7, "r²SCAN": -1.68, "PBEsol": -1.64, "PBEsol on the mesh": -1.64}, "η_in_HSE06": 0.68}], "agreement_between_methods": {"about": "Each is against HSE06. The overlap is 1 − Σ|s − s′|/Σ(|s| + |s′|) over all atoms, and is 1 where their spins are the same. The counts and the mean are over the shells above that have a principal value of 5 MHz or more in HSE06, and the mean is of the changes' sizes, in the principal value whose axis lies nearest to that of HSE06's largest. DD-PBE0 has nearly HSE06's share of exact exchange in this host, so their agreement is little test.", "DD-PBE0": {"overlap_of_the_atoms'_spins": 0.99, "shells_with_the_same_sign_of_a": "7 of 7", "same_strongest_shell": true, "mean_change_in_the_largest_principal_value_percent": 1}, "r²SCAN": {"overlap_of_the_atoms'_spins": 0.91, "shells_with_the_same_sign_of_a": "7 of 7", "same_strongest_shell": true, "mean_change_in_the_largest_principal_value_percent": 24}, "PBEsol": {"overlap_of_the_atoms'_spins": 0.84, "shells_with_the_same_sign_of_a": "7 of 7", "same_strongest_shell": true, "mean_change_in_the_largest_principal_value_percent": 19}}, "host_crystal": {"space_group": "P6_3mc", "primitive_cell_Å": ["3.2354 0.0000 0.0000", "-1.6177 2.8020 0.0000", "0.0000 0.0000 5.2115"], "supercell_matrix": [[2, 4, -1], [1, -3, -1], [-4, -3, -1]], "nearest_image_Å": 12.4}, "run_times": ["a rough start in PBEsol or PBEsol+U, an HSE06 relaxation, and the couplings in HSE06 and then in the three other methods, and in PBEsol on a mesh, in VASP (141 atoms): 10,665 s on 32 vCPUs (AMD EPYC)."]}